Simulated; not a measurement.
{"formula": "Tl4Y3NpTe8", "space_group": "R-3m", "property": "Bader charges", "method": {"name": "r²SCAN+rVV10, with Bader's analysis of the density", "program": "our DFT code", "known_error": "In our tests on over 100 crystals, our DFT code's and VASP's mean charges of an element differed by 0.01 e in the median, and by about 0.3 e at most, in perchlorates, where our DFT code's match a calculation with all the electrons."}, "notes": ["A Bader charge is not an oxidation state: in a salt it's usually smaller, and in an alloy it also counts how the atoms share the space.", "Our own script averages the atoms' charges, and gives any maximum of the density on a bond between two like atoms of a non-metal or metalloid to those atoms.", "The values leave out spin–orbit coupling.", "The remaining notes are on the crystal's structure and ground state.", "A partly filled 5f shell has several states in r²SCAN, and a calculation can end in one that is up to 0.1 eV per atom above the lowest, with another gap and another ranking of the magnetic orders.", "The ground state's moments on neptunium are the spins alone, without the orbital moments that spin–orbit coupling brings. The real moments on neptunium, and their order, may be quite different, or they may vanish.", "The ground state's band edges weren't searched for again with spin–orbit coupling, so its gap with that may be too wide. The ground state's two gaps alone don't show whether spin–orbit coupling has inverted the bands.", "With moments on an open 5f shell, the gap in r²SCAN+rVV10 was typically one to two thirds of HSE06's in our tests, both without spin–orbit coupling, which may narrow them.", "With spin–orbit coupling a gap in r²SCAN+rVV10 is usually too narrow, unless the bands are inverted, so it needn't be nearer the real one than the gap without.", "r²SCAN+rVV10 can choose the wrong magnetic order, or give one to a crystal that really has none."], "caution": "The crystal's structure or ground state is in some doubt; see the notes after the results.", "structure": {"cell": {"a": 8.891, "c": 24.205}, "sites": [["Tl", "3a", 0, 0, 0], ["Tl", "9e", 0.5, 0, 0], ["Y", "9d", 0.5, 0, 0.5], ["Np", "3b", 0, 0, 0.5], ["Te", "6c", 0, 0, 0.2384], ["Te", "18h", 0.1639, 0.8361, 0.0942]], "relaxed_in": "r²SCAN+rVV10", "starting_structure": "a calculated one from the Alexandria database"}, "values": {"mean_charges_e": {"Tl": 0.5, "Y": 1.85, "Np": 1.65, "Te": -1.15}, "mean_basin_volumes_Å3": {"Tl": 32.0, "Y": 16.7, "Np": 23.8, "Te": 43.8}}, "ground_state": {"method": "r²SCAN+rVV10", "program": "our DFT code", "energy_above_hull_meV_per_atom": 2, "magnetic_order": "antiferromagnetic", "kind_of_order_is_decided_in_this_method": false}, "notes_on_the_results": {"notes": ["The remaining notes are on the crystal's structure and ground state.", "The magnetic order is undecided, since the lowest states are too close to rank with confidence. The spins lie 8.9 Å or more apart and hardly couple, so they would be paramagnetic at all but the lowest temperatures."]}, "run_times": {"this_property": ["Our DFT code, r²SCAN+rVV10 single point with Bader charges (32 atoms, 49 k-points, spin-polarised): 3.3 min on 16 vCPUs (Intel Xeon)."]}}